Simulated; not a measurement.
{"formula": "AgPuF5", "space_group": "C2/c", "property": "Bader charges", "method": {"name": "r²SCAN+U (U = 1 eV on Pu), with Bader's analysis of the density", "program": "our DFT code", "known_error": "In our tests on over 100 crystals, our DFT code's and VASP's mean charges of an element differed by 0.01 e in the median, and by about 0.3 e at most, in perchlorates, where our DFT code's match a calculation with all the electrons."}, "notes": ["A Bader charge is not an oxidation state: in a salt it's usually smaller, and in an alloy it also counts how the atoms share the space.", "Our own script averages the atoms' charges, and gives any maximum of the density on a bond between two like atoms of a non-metal or metalloid to those atoms.", "The values leave out spin–orbit coupling.", "The remaining notes are on the crystal's structure and ground state.", "r²SCAN+U can choose the wrong magnetic order, or give one to a crystal that really has none."], "caution": "The crystal's structure or ground state is in some doubt; see the notes after the results.", "values": {"mean_charges_e": {"Ag": 0.83, "Pu": 2.76, "F": -0.72}, "mean_basin_volumes_Å3": {"Ag": 18.6, "Pu": 16.1, "F": 13.2}}, "structure": {"cell": {"a": 6.502, "b": 7.272, "c": 8.525, "beta": 93.46}, "sites": [["Ag", "4e", 0, 0.4923, 0.25], ["Pu", "4a", 0, 0, 0], ["F", "4e", 0, 0.8871, 0.25], ["F", "8f", -0.146, 0.2132, 0.3648], ["F", "8f", 0.1917, 0.5904, 1.044]], "relaxed_in": "r²SCAN+U (U = 1 eV on Pu)", "starting_structure": "a calculated one from the Alexandria database"}, "ground_state": {"method": "r²SCAN+U", "program": "our DFT code", "energy_above_hull_meV_per_atom": 104, "magnetic_order": "ferromagnetic", "kind_of_order_is_decided_in_this_method": false}, "notes_on_the_results": {"notes": ["The remaining notes are on the crystal's structure and ground state.", "The crystal's relaxation moved far from the starting structure.", "The ground state's moments on plutonium are the spins alone, without the orbital moments that spin–orbit coupling brings. The real moments on plutonium, and their order, may be quite different, or they may vanish.", "The magnetic order is undecided, since the lowest states are too close to rank with confidence."]}, "run_times": {"this_property": ["Our DFT code, r²SCAN+U single point with Bader charges (14 atoms, 240 k-points, spin-polarised): 71 s on 16 vCPUs (Intel Xeon)."]}}